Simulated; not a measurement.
{"formula": "La4Ag3Sn", "space_group": "I4/mmm", "property": "plasma frequency and Fermi velocity", "method": {"name": "r²SCAN", "program": "The DFT code and BoltzTraP2 26.3.1", "known_error": "In our tests on 28 metals, its plasma frequencies missed the measured ones by 13% in the median and were mostly too high, most of all in the magnets Fe and FeSn, at 1.7 and 2.6 times the measured."}, "notes": ["BoltzTraP2 interpolated the bands from 1391 irreducible k-points. The sums over the Fermi surface are at 300 K, without spin–orbit coupling. The plasma frequency is Drude's, unscreened. All electrons are taken to have one mean free path λ, which isn't calculated. Correlations that make electrons heavier are left out.", "These are the figures of the magnetic order that is given, and can change much with that order."], "caution": "The crystal's structure or ground state is in some doubt; see the notes after the results.", "structure": {"cell": {"a": 5.448, "c": 15.479}, "sites": [["La", "8g", 0, 0.5, 0.127], ["Ag", "2a", 0, 0, 0], ["Ag", "4e", 0, 0, 0.2455], ["Sn", "2b", 0, 0, 0.5]], "relaxed_in": "r²SCAN", "starting_structure": "a calculated one from the Alexandria database"}, "values": {"plasma_frequency_eV": 2.64, "rms_fermi_velocity_1e5_m_per_s": 2.92, "resistivity_times_mean_free_path_1e-16_ohm_m2": 22.8, "lowest_plasma_frequency_eV": 2.56, "highest_plasma_frequency_eV": 2.78, "resistivity_times_mean_free_path_along_best_axis_1e-16_ohm_m2": 19.9, "resistivity_times_mean_free_path_along_worst_axis_1e-16_ohm_m2": 24.7, "spin_polarisation_of_current_percent": 10}, "ground_state": {"method": "r²SCAN", "program": "dft", "energy_above_hull_meV_per_atom": 47, "magnetic_order": "ferromagnetic", "kind_of_order_is_decided_in_this_method": false}, "notes_on_the_results": {"notes": ["The plasma frequency is 2.56 eV in the ab plane and 2.78 along c, with a root mean square of 2.64.", "The resistivity times λ is 24.7 × 10⁻¹⁶ Ω m² in the ab plane and 19.9 along c, with a harmonic mean of 22.8.", "The mean plasma frequency is 1.96 eV for the majority spin and 1.77 eV for the minority spin, which add in squares. In these sums the two spins have 0.63 and 0.27 states per eV and atom, with root-mean-square velocities of 2.59 and 3.59 × 10⁵ m/s. With one relaxation time, the current's spin polarisation is 10%, in favour of the majority spin.", "The remaining notes are on the crystal's structure and ground state.", "The magnetic order is undecided, since a rougher run with opposed spins, which are slight within the atomic spheres, ended near or below parallel spins and wasn't followed up. DFT often gives a metal weak moments that the real one lacks, so this one's may not be real."]}, "run_times": {"this_property": ["r²SCAN single point with band energies, 10 runs (8 atoms, 392 k-points, spin-polarised): from 19 s (bands at 38 k-points) to 59 s (bands at 320 k-points) on 16 vCPUs (AMD EPYC), summing to 7.5 min.", "BoltzTraP2, band interpolation and Boltzmann transport, 5 runs (8 atoms, 12 bands): from 3 s (89 irreducible k-points) to 16 s (1,391 irreducible k-points) on 4 vCPUs (AMD EPYC), summing to 34 s.", "Together these used 2.0 vCPU-hours."]}}